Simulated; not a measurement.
{"material": "Pm-3m TmAu(110) on I4/mcm Ta₅Si₃(110)", "family": "joints between two conductors", "design": {"substrate": "Ta5Si3", "film": "TmAu", "fit": 1}, "method": "One abrupt interface between two stoichiometric slabs in vacuum, at 0 K, with the film strained to the substrate. Indices are on the axes of each space group's standard setting. Each crystal was relaxed beforehand in r²SCAN+rVV10 in VASP. The learned potential PET-MAD ranked its faces and endings, and with D3 chose the arrangement, and but for magnetic metals and some other magnets set the film's thinning and inner displacements and each slab's far face, which DFT holds as they are. r²SCAN+rVV10 in our DFT code (PAW, 480 eV, dipole correction) relaxed up to 6 Å on each side of the interface, and the same atoms of each slab alone, for up to three pairs of endings. The values are those of the pair with the highest work of separation less the cost of its two cuts, which is the potential's less what the bare slabs gain in DFT.", "check_against_measurements": {"summary": "The works were compared with published values for 30 pairs. The 6 pairs of solid elements, whose values rest on estimated surface energies, were 0.27 J/m² off (root mean square), but the 24 of a metal on a carbide, nitride or boride, mostly measured as liquid drops and then raised by 28% (the median by which the solid metals' calculated surface energies exceed their liquids' measured surface tensions), were 1.3 J/m² too high on average, and their differences hardly beat predicting none (1.15 against 1.26 J/m²). The work functions of 41 faces, nearly all of elements, were 0.31 eV off, and 0.11 eV too low on average. Works between other compounds, and the distance, are unchecked. About a fifth of the library was added after this comparison: most of its magnets, ordered alloys and semimetals, every crystal of over 24 atoms, and those with Pr, Nd or a noble gas.", "properties": {"work of separation": {"bar": "missed, with an error in a change of 1.18 J/m², against a bar of 0.45 and 1.44 for predicting no change", "least_change_taken_as_resolved": "1.45 J/m²"}, "contact potential": {"bar": "missed, with an error in a change of 0.41 eV, against a bar of 0.30 and 0.82 for predicting no change", "least_change_taken_as_resolved": "0.45 eV"}}}, "known_limit": "Where our DFT code holds a lanthanide's 4f shell in the core, it uses pslibrary's PAW files with an added f projector. That projector was set by agreement with VASP, so a repeat in VASP isn't wholly independent.", "warnings": ["The 4f electrons of Tm are held in the core, as for a trivalent atom, by pslibrary's PAW files with an added f projector that was set by agreement with VASP.", "Nothing tests how far the two crystals would react in time, or whether this interface could be grown. Other faces, endings or oxygen contents can give very different values."], "substrate": {"formula": "Ta5Si3", "space_group": "I4/mcm", "lattice_lengths_A": [9.935, 9.935, 5.081], "face": "(110)", "cells_in_the_ending": 1, "outer_planes_before_relaxing": "Ta₂Si, Ta₂ at 1.1 Å, Ta₂Si₂ at 2.5 Å", "on_the_relaxed_bare_face": "each element's outermost atom lies at a depth of 0.0 Å for Si and 0.1 Å for Ta", "bare_work_function_eV": 4.11}, "film": {"formula": "TmAu", "space_group": "Pm-3m", "lattice_lengths_A": [3.51, 3.51, 3.51], "face": "(110)", "cells_in_the_ending": 1, "outer_planes_before_relaxing": "TmAu, TmAu at 2.5 Å", "on_the_relaxed_bare_face": "each element's outermost atom lies at a depth of 0.0 Å for Tm and 0.2 Å for Au", "note": "The lattice lengths are the unstrained crystal's, and the bare levels the strained film's.", "bare_work_function_eV": 3.55}, "fit": "4 cells of TmAu(110) on 2 of Ta₅Si₃(110), with [1-10] along [001], in 71.4 Å² and 104 atoms; the film is strained by +2.4% and +0.1% in the plane and −1.1% along its normal", "values": {"work_of_separation_J_per_m2": 3.21, "shortest_distance_across_A": 2.87, "contact_potential_eV": -0.57}, "standard_errors": {}, "definitions": {"work_of_separation_J_per_m2": "The energy to part the interface into two relaxed slabs, with the film still strained.", "shortest_distance_across_A": "The shortest distance between an atom of the substrate and one of the film.", "contact_potential_eV": "The film's work function less the substrate's, on the bare faces that join."}, "search": ["the learned potential PET-MAD, with D3's dispersion, relaxed 30 placings of 3 pairs of endings, and has a work of separation of 3.29 J/m² for this one", "Ta₅Si₃ ends, before relaxing and in one cell of its face, in Ta₂Si, Ta₂ at 1.1 Å, Ta₂Si₂ at 2.5 Å", "TmAu ends, before relaxing and in one cell of its face, in TmAu, TmAu at 2.5 Å", "the potential has no spin, and was given Y in place of Tm"], "other_endings": ["in the same DFT with Ta₅Si₃ ending in Ta₂, Ta₂Si at 1.0 Å, Si₂ at 2.1 Å, which ranks 0.22 J/m² behind: contact potential −0.69 eV and work of separation 3.00 J/m², with a bare work function of 4.24 eV for Ta₅Si₃ and Au–Ta nearest across (its joined cell's furthest atom, of Au, moved 0.47 Å)", "in the same DFT with Ta₅Si₃ ending in Si₂, Ta₂Si at 1.1 Å, Ta₂ at 2.1 Å, which ranks 0.40 J/m² behind: contact potential −1.40 eV and work of separation 2.82 J/m², with a bare work function of 4.95 eV for Ta₅Si₃ and Au–Si nearest across (its joined cell's furthest atom, of Au, moved 0.46 Å)"], "bonding": "shortest distance across 2.87 Å (Au–Ta, the film's atom first); contacts within 1.17 times their covalent radii and 0.7 Å of both atoms' shortest: Au–Ta 16.8 per nm² at 2.87–3.11 Å, Tm–Ta 11.2 per nm² at 2.94–3.31 Å, Tm–Si 5.6 per nm² at 2.96–3.01 Å", "structure": {"cell_A": [[5.081, 0.0, 0.0], [0.0, 14.05, 0.0], [0.0, 0.0, 38.4]], "symbols": "Si Si Ta Ta Si Ta Ta Ta Ta Si Si Ta Ta Si Ta Ta Si Si Ta Ta Si Ta Ta Ta Ta Si Si Ta Ta Si Ta Ta Si Si Ta Ta Si Ta Ta Ta Ta Si Si Ta Ta Si Ta Ta Si Si Ta Ta Si Ta Ta Ta Ta Si Si Ta Ta Si Ta Ta Tm Au Tm Au Tm Au Tm Au Tm Au Tm Au Tm Au Tm Au Tm Au Tm Au Tm Au Tm Au Tm Au Tm Au Tm Au Tm Au Tm Au Tm Au Tm Au Tm Au", "substrate_atoms": 64, "positions_from_the_learned_potential_A": [[1.27, 14.05, 6.52], [3.81, 0.0, 6.52], [0.01, 4.96, 7.56], [0.01, 2.07, 7.56], [2.54, 3.51, 7.59], [2.54, 1.03, 8.61], [2.55, 5.99, 8.61], [1.27, 3.51, 10.01], [3.81, 3.51, 10.01], [5.08, 5.83, 10.02], [5.08, 1.19, 10.02], [2.54, 6.01, 11.45], [2.54, 1.02, 11.46], [2.54, 3.51, 12.33], [5.08, 2.07, 12.51], [0.0, 4.95, 12.51], [3.81, 0.0, 13.52], [1.27, 0.0, 13.52], [2.51, 4.95, 14.53], [2.51, 2.08, 14.53], [5.04, 3.51, 14.72], [5.05, 1.02, 15.6], [5.04, 6.01, 15.61], [3.72, 3.51, 17.01], [1.18, 3.51, 17.08], [2.46, 5.84, 17.01], [2.47, 1.18, 17.0], [4.93, 6.06, 18.51], [4.94, 0.97, 18.48], [4.84, 3.51, 19.41], [2.33, 2.1, 19.39], [2.32, 4.94, 19.41], [3.81, 7.02, 6.52], [1.27, 7.03, 6.52], [2.55, 11.99, 7.56], [2.55, 9.09, 7.56], [0.0, 10.54, 7.59], [0.0, 8.05, 8.61], [0.01, 13.02, 8.61], [3.81, 10.54, 10.01], [1.27, 10.54, 10.01], [2.54, 12.86, 10.02], [2.54, 8.22, 10.02], [0.0, 13.04, 11.45], [5.08, 8.04, 11.46], [5.08, 10.54, 12.33], [2.54, 9.1, 12.51], [2.54, 11.98, 12.51], [1.27, 7.03, 13.52], [3.81, 7.03, 13.52], [0.04, 11.97, 14.53], [0.04, 9.1, 14.53], [2.58, 10.54, 14.72], [2.58, 8.04, 15.6], [2.58, 13.03, 15.6], [1.37, 10.54, 17.09], [3.9, 10.54, 17.0], [0.07, 12.86, 17.01], [0.07, 8.21, 17.0], [2.71, 13.09, 18.51], [2.69, 8.0, 18.48], [2.78, 10.53, 19.41], [0.23, 9.12, 19.39], [0.24, 11.97, 19.41], [3.82, 8.69, 31.88], [1.28, 10.45, 31.62], [1.28, 8.69, 29.26], [3.82, 10.44, 29.41], [3.83, 8.69, 26.74], [1.29, 10.44, 26.74], [1.18, 8.64, 24.16], [3.72, 10.41, 24.25], [3.45, 8.66, 21.69], [0.98, 10.46, 21.81], [3.82, 12.2, 31.88], [1.28, 13.96, 31.62], [1.28, 12.2, 29.26], [3.82, 13.96, 29.41], [3.83, 12.2, 26.74], [1.29, 13.95, 26.74], [1.18, 12.21, 24.21], [3.84, 13.98, 24.28], [3.45, 12.25, 21.75], [1.33, 14.05, 21.0], [3.82, 1.67, 31.88], [1.28, 3.42, 31.62], [1.28, 1.66, 29.26], [3.82, 3.42, 29.41], [3.83, 1.66, 26.74], [1.29, 3.42, 26.74], [1.39, 1.62, 24.17], [3.93, 3.38, 24.24], [4.19, 1.63, 21.69], [1.59, 3.44, 21.81], [3.82, 5.18, 31.88], [1.28, 6.94, 31.62], [1.28, 5.18, 29.26], [3.82, 6.93, 29.41], [3.83, 5.17, 26.74], [1.29, 6.93, 26.74], [1.39, 5.19, 24.21], [3.81, 6.95, 24.27], [4.2, 5.23, 21.76], [1.23, 7.02, 21.0]], "relaxed_positions_A": [[1.27, 14.05, 6.52], [3.81, 0.0, 6.52], [0.01, 4.96, 7.56], [0.01, 2.07, 7.56], [2.54, 3.51, 7.59], [2.54, 1.03, 8.61], [2.55, 5.99, 8.61], [1.27, 3.51, 10.01], [3.81, 3.51, 10.01], [5.08, 5.83, 10.02], [5.08, 1.19, 10.02], [2.54, 6.01, 11.45], [2.54, 1.02, 11.46], [2.54, 3.51, 12.33], [5.08, 2.07, 12.51], [0.0, 4.95, 12.51], [3.81, 0.0, 13.52], [1.27, 0.0, 13.52], [2.51, 4.96, 14.54], [2.51, 2.07, 14.54], [5.03, 3.51, 14.71], [5.04, 1.02, 15.61], [5.04, 6.0, 15.61], [3.69, 3.51, 16.99], [1.15, 3.51, 17.06], [2.43, 5.84, 17.03], [2.43, 1.18, 17.03], [4.91, 6.08, 18.55], [4.92, 0.94, 18.54], [4.79, 3.5, 19.39], [2.27, 2.1, 19.41], [2.26, 4.93, 19.43], [3.81, 7.02, 6.52], [1.27, 7.03, 6.52], [2.55, 11.99, 7.56], [2.55, 9.09, 7.56], [0.0, 10.54, 7.59], [0.0, 8.05, 8.61], [0.01, 13.02, 8.61], [3.81, 10.54, 10.01], [1.27, 10.54, 10.01], [2.54, 12.86, 10.02], [2.54, 8.22, 10.02], [0.0, 13.04, 11.45], [5.08, 8.04, 11.46], [5.08, 10.54, 12.33], [2.54, 9.1, 12.51], [2.54, 11.98, 12.51], [1.27, 7.03, 13.52], [3.81, 7.03, 13.52], [0.04, 11.98, 14.54], [0.03, 9.09, 14.54], [2.6, 10.54, 14.71], [2.58, 8.04, 15.61], [2.59, 13.03, 15.61], [1.39, 10.53, 17.06], [3.93, 10.54, 16.99], [0.11, 12.86, 17.03], [0.11, 8.2, 17.03], [2.72, 13.11, 18.55], [2.71, 7.96, 18.54], [2.84, 10.53, 19.39], [0.27, 9.13, 19.41], [0.29, 11.95, 19.43], [3.81, 8.71, 31.63], [1.27, 10.47, 31.38], [1.27, 8.71, 29.02], [3.81, 10.47, 29.16], [3.82, 8.71, 26.49], [1.28, 10.46, 26.49], [1.15, 8.66, 24.05], [3.58, 10.47, 24.09], [3.51, 8.66, 21.66], [1.18, 10.45, 21.8], [3.81, 12.23, 31.63], [1.27, 13.98, 31.38], [1.27, 12.22, 29.02], [3.81, 13.98, 29.16], [3.82, 12.22, 26.49], [1.28, 13.98, 26.49], [1.13, 12.25, 24.04], [3.82, 13.98, 24.15], [3.48, 12.3, 21.67], [1.3, 14.05, 21.12], [3.81, 1.69, 31.63], [1.27, 3.44, 31.38], [1.27, 1.68, 29.02], [3.81, 3.44, 29.16], [3.82, 1.68, 26.49], [1.28, 3.44, 26.49], [1.41, 1.64, 24.05], [4.06, 3.44, 24.09], [4.12, 1.64, 21.66], [1.38, 3.43, 21.8], [3.81, 5.2, 31.63], [1.27, 6.96, 31.38], [1.27, 5.2, 29.02], [3.81, 6.95, 29.16], [3.82, 5.19, 26.49], [1.28, 6.95, 26.49], [1.42, 5.22, 24.04], [3.82, 6.95, 24.15], [4.15, 5.28, 21.67], [1.25, 7.03, 21.12]], "largest_force_eV_per_A": 0.049}, "run_times": ["structure search with the learned potential PET-MAD and D3 (104 atoms): 238 s on 16 vCPUs (AMD EPYC).", "r²SCAN+rVV10 relaxation of a slab in our DFT code, 7 runs (40 to 104 atoms): 90 to 378 s each on 16 vCPUs (AMD EPYC, Intel Xeon).", "r²SCAN+rVV10 single point of a slab in our DFT code, 7 runs (40 to 104 atoms): 30 to 185 s each on 16 vCPUs (AMD EPYC)."]}